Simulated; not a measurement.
{"formula": "RuPt2Sn4", "space_group": "R-3m", "property": "Mössbauer parameters", "of": {"nucleus": "99Ru"}, "method": {"name": "r²SCAN", "program": "dft", "known_error": "In our tests its isomer shifts missed 11 measured ones by 0.06 mm/s on average, of a range of 1.9."}, "notes": ["The parameters are for atoms at rest. Velocities are for the γ ray of 89.4 keV. The coupling is eQVzz, for the excited level's tabulated quadrupole moment Q of +231 mb (Stone, IAEA, INDC(NDS)-0833, 2021).", "The isomer shift is against Ru metal, from the density at the nucleus by a straight line that is fitted to the measured shifts of 11 sites. Four of those are complex ions, which we calculated in salts of our own choice. We haven't compared this nucleus's calculated couplings with measured ones.", "Spin–orbit coupling is left out, which can move the gradients at and beside Pt and Sn. In our tests it moved some heavy elements' by next to nothing, and Bi's in Bi₂Se₃ by over half."], "structure": {"cell": {"a": 4.217, "c": 28.521}, "sites": [["Ru", "3a", 0, 0, 0], ["Pt", "6c", 0, 0, 0.0965], ["Sn", "6c", 0, 0, 0.1996], ["Sn", "6c", 0, 0, 0.3763]], "relaxed_in": "r²SCAN", "starting_structure": "a calculated one from the Alexandria database"}, "values": {"sites": {"Ru": {"isomer_shift_mm_per_s": -0.53, "quadrupole_coupling_mm_per_s": -0.62, "Vzz_1e21_V_per_m2": -8.02, "asymmetry": 0, "Vzz_axis": "along c (towards a neighbouring Pt)"}}}, "ground_state": {"method": "r²SCAN", "program": "dft", "energy_above_hull_meV_per_atom": 86, "magnetic_order": "none"}, "notes_on_the_results": {"notes": ["By Löwdin's projections, Ru's d orbitals hold 7.64 electrons, and dxy + dx²−y² − (dxz + dyz)/2 − dz² is +0.16, with z along the axis of Vzz. These counts move charge from anions to cations, so they compare only between sites with like neighbours, and to about 0.03 electron. A positive imbalance makes Vzz more positive, but uneven p orbitals, which aren't counted, often outweigh it."]}, "run_times": {"this_property": ["r²SCAN single point with electric field gradients (7 atoms, 3,267 k-points): 12 s on 16 vCPUs (AMD EPYC).", "r²SCAN single point with electric field gradients (7 atoms, 1,350 k-points): 31 s on 4 vCPUs (Intel Xeon).", "r²SCAN single point (7 atoms, 722 k-points): 34 s on 4 vCPUs (Intel Xeon).", "Together these used 7.5 vCPU-minutes."]}}